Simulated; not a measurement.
{"material": "amorphous AlDyO₃ on 4H-SiC", "family": "amorphous insulators on GaN and silicon carbide", "design": {"channel": "4H-SiC", "host": "Dy", "guest": "Al", "share": 0.5, "nitrogen": 0}, "what": "one periodic stack of amorphous AlDyO₃ and 4H-SiC(0001), with two interfaces", "formula": "Al20Dy20C120H24O72Si120", "method": "Quenched from the melt with the learned potential PET-MAD, and partly relaxed in r²SCAN (our DFT code) with the channel's inner planes held. The barriers use this stack's line-up, HSE06 edges for the channel, and dielectric-dependent PBE0 edges for the vibrating glass. The channel is two mirrored halves, whose backs are capped with hydrogen and face each other across a gap.", "check_against_measurements": {"summary": "Barriers for holes were compared with 18 photoemission values from three groups, mostly of simple oxides on GaN. A change of insulator within one group's values was 0.63 eV off, against 1.03 eV for predicting no change, but among the metal oxides alone it was hardly better than predicting no change. Barriers for electrons failed the same check (1.6 eV off, no better than no change), and oxynitrides, the interface's own dipole and the other properties are unchecked.", "properties": {"barrier for holes": {"bar": "missed, with an error in a change of 0.63 eV, where 0.5 was allowed and predicting no change gives 1.03", "least_change_taken_as_resolved": "0.65 eV"}}, "failed": {"barrier for electrons": "an error in a change of 1.63 eV, against a bar of 0.50 and 1.60 for predicting no change"}}, "known_limit": "Against 12 measured cases on GaN and SiC, ten of this method's conduction edges were within about 0.8 eV, as often high as low. MgO's was about 3 eV too low, and that of an oxide of Al and Ti 1.5 eV too high. So a change in the barrier for electrons between insulators was no better than predicting none. Where our DFT code holds a lanthanide's 4f shell in the core, it uses pslibrary's PAW files with an added f projector. That projector was set by agreement with VASP, so a repeat in VASP isn't wholly independent.", "caveats": ["The learned potential treated Dy as Y. DFT has Dy with its 4f shell in the core, so the edges leave out any 4f levels.", "By our own rule, a cell is partly crystallised if its cations' strongest Bragg peak is over half a perfect crystal's. Glassy ones have 0.15 to 0.4 of it, and some lie between.", "The hybrid's gaps of these glasses can miss those of real films by about 2 eV either way. Silica's is 9.9 eV against a measured 8.9 (Afanas'ev and Stesmans, 2000), and MgO's barriers on GaN are 2.3 eV for holes and 0.1 for electrons, against a measured 1.2 and 2.8 (Supardan and colleagues, 2019)."], "against_photoemission": "This very pair wasn't compared. In the check's Al₂O₃ on 4H-SiC, the insulator's conduction edge over the channel's valence edge is 0.82 eV below one group's measured value, and the barrier for holes is 0.71 eV above one group's measured value. In the check's Al₂Hf₂O₇ on 4H-SiC, the insulator's conduction edge over the channel's valence edge is 0.24 eV below one group's measured value, and the barrier for holes is 1.01 eV above one group's measured value. This design may miss by another amount.", "quench_ps": 13.8, "partly_crystallised": false, "strongest_bragg_peak_of_the_cations": 0.257, "barriers_ev": {"electrons": 0.554, "holes": 2.61}, "r2scan_gap_at_one_k_point_ev": 2.41, "largest_force_left_ev_angstrom": 0.085, "structure_from_learned_potential": {"lattice_angstrom": [[9.228, 5.328, 0.0], [-9.228, 5.328, 0.0], [0.0, 0.0, 44.848]], "sites_fractional": [["Si", 0.9977, 0.5009, 0.6096], ["Si", 0.1687, 0.8328, 0.6127], ["Si", 0.999, 0.0001, 0.6118], ["Si", 0.1617, 0.3282, 0.6099], ["Si", 0.3323, 0.6657, 0.6124], ["Si", 0.3339, 0.1661, 0.6128], ["Si", 0.5, 0.5004, 0.6114], ["Si", 0.6703, 0.8367, 0.6114], ["Si", 0.5032, 0.0014, 0.6107], ["Si", 0.6661, 0.3386, 0.6072], ["Si", 0.8346, 0.6716, 0.6111], ["Si", 0.8347, 0.1702, 0.609], ["C", 0.1681, 0.6677, 0.5973], ["C", 0.335, 0.0, 0.5981], ["C", 0.1668, 0.1645, 0.5975], ["C", 0.3312, 0.4986, 0.5982], ["C", 0.5005, 0.8327, 0.5982], ["C", 0.4966, 0.3335, 0.5965], ["C", 0.6664, 0.6685, 0.5973], ["C", 0.8342, 0.0027, 0.5968], ["C", 0.6675, 0.1688, 0.5961], ["C", 0.8334, 0.5052, 0.5959], ["C", 0.0029, 0.8353, 0.5978], ["C", 0.9997, 0.3342, 0.5959], ["Si", 0.1674, 0.6674, 0.5552], ["Si", 0.3332, 0.9998, 0.5555], ["Si", 0.1668, 0.1658, 0.5552], ["Si", 0.3329, 0.4999, 0.5553], ["Si", 0.4997, 0.8328, 0.5553], ["Si", 0.4985, 0.3332, 0.5547], ["Si", 0.6665, 0.6669, 0.5551], ["Si", 0.8336, 0.0003, 0.5547], ["Si", 0.6666, 0.1665, 0.5542], ["Si", 0.8336, 0.5018, 0.5543], ["Si", 0.0008, 0.8337, 0.5553], ["Si", 0.0001, 0.3334, 0.5542], ["C", 0.1667, 0.5, 0.541], ["C", 0.3333, 0.8333, 0.541], ["C", 0.1667, 1.0, 0.541], ["C", 0.3333, 0.3333, 0.541], ["C", 0.5, 0.6667, 0.541], ["C", 0.5, 0.1667, 0.541], ["C", 0.6667, 0.5, 0.541], ["C", 0.8333, 0.8333, 0.541], ["C", 0.6667, 1.0, 0.541], ["C", 0.8333, 0.3333, 0.541], ["C", 0.0, 0.6667, 0.541], ["C", 0.0, 0.1667, 0.541], ["Si", 0.1667, 0.5, 0.4988], ["Si", 0.3333, 0.8333, 0.4988], ["Si", 0.1667, 1.0, 0.4988], ["Si", 0.3333, 0.3333, 0.4988], ["Si", 0.5, 0.6667, 0.4988], ["Si", 0.5, 0.1667, 0.4988], ["Si", 0.6667, 0.5, 0.4988], ["Si", 0.8333, 0.8333, 0.4988], ["Si", 0.6667, 1.0, 0.4988], ["Si", 0.8333, 0.3333, 0.4988], ["Si", 0.0, 0.6667, 0.4988], ["Si", 0.0, 0.1667, 0.4988], ["C", 0.1667, 0.6667, 0.4847], ["C", 0.3333, 0.0, 0.4847], ["C", 0.1667, 0.1667, 0.4847], ["C", 0.3333, 0.5, 0.4847], ["C", 0.5, 0.8333, 0.4847], ["C", 0.5, 0.3333, 0.4847], ["C", 0.6667, 0.6667, 0.4847], ["C", 0.8333, 0.0, 0.4847], ["C", 0.6667, 0.1667, 0.4847], ["C", 0.8333, 0.5, 0.4847], ["C", 0.0, 0.8333, 0.4847], ["C", 0.0, 0.3333, 0.4847], ["Si", 0.1667, 0.6667, 0.4426], ["Si", 0.3333, 0.0, 0.4426], ["Si", 0.1667, 0.1667, 0.4426], ["Si", 0.3333, 0.5, 0.4426], ["Si", 0.5, 0.8333, 0.4426], ["Si", 0.5, 0.3333, 0.4426], ["Si", 0.6667, 0.6667, 0.4426], ["Si", 0.8333, 0.0, 0.4426], ["Si", 0.6667, 0.1667, 0.4426], ["Si", 0.8333, 0.5, 0.4426], ["Si", 0.0, 0.8333, 0.4426], ["Si", 0.0, 0.3333, 0.4426], ["C", 1.0, 0.5, 0.4287], ["C", 0.1667, 0.8333, 0.4287], ["C", 0.0, 0.0, 0.4287], ["C", 0.1667, 0.3333, 0.4287], ["C", 0.3333, 0.6667, 0.4287], ["C", 0.3333, 0.1667, 0.4287], ["C", 0.5, 0.5, 0.4287], ["C", 0.6667, 0.8333, 0.4287], ["C", 0.5, 1.0, 0.4287], ["C", 0.6667, 0.3333, 0.4287], ["C", 0.8333, 0.6667, 0.4287], ["C", 0.8333, 0.1667, 0.4287], ["Si", 1.0, 0.5, 0.3865], ["Si", 0.1667, 0.8333, 0.3865], ["Si", 0.0, 0.0, 0.3865], ["Si", 0.1667, 0.3333, 0.3865], ["Si", 0.3333, 0.6667, 0.3865], ["Si", 0.3333, 0.1667, 0.3865], ["Si", 0.5, 0.5, 0.3865], ["Si", 0.6667, 0.8333, 0.3865], ["Si", 0.5, 1.0, 0.3865], ["Si", 0.6667, 0.3333, 0.3865], ["Si", 0.8333, 0.6667, 0.3865], ["Si", 0.8333, 0.1667, 0.3865], ["C", 0.1667, 0.6667, 0.3724], ["C", 0.3333, 0.0, 0.3724], ["C", 0.1667, 0.1667, 0.3724], ["C", 0.3333, 0.5, 0.3724], ["C", 0.5, 0.8333, 0.3724], ["C", 0.5, 0.3333, 0.3724], ["C", 0.6667, 0.6667, 0.3724], ["C", 0.8333, 0.0, 0.3724], ["C", 0.6667, 0.1667, 0.3724], ["C", 0.8333, 0.5, 0.3724], ["C", 0.0, 0.8333, 0.3724], ["C", 0.0, 0.3333, 0.3724], ["H", 0.1667, 0.6667, 0.3486], ["H", 0.3333, 0.0, 0.3486], ["H", 0.1667, 0.1667, 0.3486], ["H", 0.3333, 0.5, 0.3486], ["H", 0.5, 0.8333, 0.3486], ["H", 0.5, 0.3333, 0.3486], ["H", 0.6667, 0.6667, 0.3486], ["H", 0.8333, 0.0, 0.3486], ["H", 0.6667, 0.1667, 0.3486], ["H", 0.8333, 0.5, 0.3486], ["H", 0.0, 0.8333, 0.3486], ["H", 0.0, 0.3333, 0.3486], ["Si", 0.0011, 0.5015, 0.9995], ["Si", 0.1708, 0.8383, 0.0013], ["Si", 0.0035, 0.0037, 0.9985], ["Si", 0.1647, 0.339, 0.0009], ["Si", 0.3328, 0.6707, 0.9993], ["Si", 0.3362, 0.1686, 0.003], ["Si", 0.4964, 0.5001, 0.9964], ["Si", 0.6616, 0.8382, 0.9972], ["Si", 0.5, 0.0035, 0.0018], ["Si", 0.6683, 0.3361, 0.9987], ["Si", 0.8406, 0.6773, 0.0003], ["Si", 0.8346, 0.1707, 0.9992], ["C", 0.1658, 0.6682, 0.0137], ["C", 0.3348, 0.002, 0.0161], ["C", 0.1673, 0.1712, 0.0138], ["C", 0.3345, 0.5037, 0.0132], ["C", 0.4989, 0.8361, 0.0144], ["C", 0.503, 0.3389, 0.0134], ["C", 0.6655, 0.6697, 0.011], ["C", 0.8338, 0.0018, 0.0119], ["C", 0.6684, 0.1701, 0.0138], ["C", 0.8347, 0.5045, 0.013], ["C", 0.0048, 0.8406, 0.0149], ["C", 0.9983, 0.3357, 0.0147], ["Si", 0.1663, 0.6666, 0.056], ["Si", 0.3335, 0.9999, 0.0572], ["Si", 0.1661, 0.1672, 0.0561], ["Si", 0.3342, 0.5008, 0.0556], ["Si", 0.5, 0.8336, 0.0561], ["Si", 0.5012, 0.3354, 0.0558], ["Si", 0.6657, 0.6669, 0.0548], ["Si", 0.8332, 1.0, 0.0551], ["Si", 0.6673, 0.1675, 0.056], ["Si", 0.8335, 0.5006, 0.0556], ["Si", 0.0008, 0.8348, 0.0564], ["Si", 0.9994, 0.3336, 0.0564], ["C", 0.1667, 0.5, 0.0701], ["C", 0.3333, 0.8333, 0.0701], ["C", 0.1667, 1.0, 0.0701], ["C", 0.3333, 0.3333, 0.0701], ["C", 0.5, 0.6667, 0.0701], ["C", 0.5, 0.1667, 0.0701], ["C", 0.6667, 0.5, 0.0701], ["C", 0.8333, 0.8333, 0.0701], ["C", 0.6667, 1.0, 0.0701], ["C", 0.8333, 0.3333, 0.0701], ["C", 0.0, 0.6667, 0.0701], ["C", 0.0, 0.1667, 0.0701], ["Si", 0.1667, 0.5, 0.1123], ["Si", 0.3333, 0.8333, 0.1123], ["Si", 0.1667, 1.0, 0.1123], ["Si", 0.3333, 0.3333, 0.1123], ["Si", 0.5, 0.6667, 0.1123], ["Si", 0.5, 0.1667, 0.1123], ["Si", 0.6667, 0.5, 0.1123], ["Si", 0.8333, 0.8333, 0.1123], ["Si", 0.6667, 1.0, 0.1123], ["Si", 0.8333, 0.3333, 0.1123], ["Si", 0.0, 0.6667, 0.1123], ["Si", 0.0, 0.1667, 0.1123], ["C", 0.1667, 0.6667, 0.1263], ["C", 0.3333, 0.0, 0.1263], ["C", 0.1667, 0.1667, 0.1263], ["C", 0.3333, 0.5, 0.1263], ["C", 0.5, 0.8333, 0.1263], ["C", 0.5, 0.3333, 0.1263], ["C", 0.6667, 0.6667, 0.1263], ["C", 0.8333, 0.0, 0.1263], ["C", 0.6667, 0.1667, 0.1263], ["C", 0.8333, 0.5, 0.1263], ["C", 0.0, 0.8333, 0.1263], ["C", 0.0, 0.3333, 0.1263], ["Si", 0.1667, 0.6667, 0.1684], ["Si", 0.3333, 0.0, 0.1684], ["Si", 0.1667, 0.1667, 0.1684], ["Si", 0.3333, 0.5, 0.1684], ["Si", 0.5, 0.8333, 0.1684], ["Si", 0.5, 0.3333, 0.1684], ["Si", 0.6667, 0.6667, 0.1684], ["Si", 0.8333, 0.0, 0.1684], ["Si", 0.6667, 0.1667, 0.1684], ["Si", 0.8333, 0.5, 0.1684], ["Si", 0.0, 0.8333, 0.1684], ["Si", 0.0, 0.3333, 0.1684], ["C", 1.0, 0.5, 0.1823], ["C", 0.1667, 0.8333, 0.1823], ["C", 0.0, 0.0, 0.1823], ["C", 0.1667, 0.3333, 0.1823], ["C", 0.3333, 0.6667, 0.1823], ["C", 0.3333, 0.1667, 0.1823], ["C", 0.5, 0.5, 0.1823], ["C", 0.6667, 0.8333, 0.1823], ["C", 0.5, 1.0, 0.1823], ["C", 0.6667, 0.3333, 0.1823], ["C", 0.8333, 0.6667, 0.1823], ["C", 0.8333, 0.1667, 0.1823], ["Si", 1.0, 0.5, 0.2246], ["Si", 0.1667, 0.8333, 0.2246], ["Si", 0.0, 0.0, 0.2246], ["Si", 0.1667, 0.3333, 0.2246], ["Si", 0.3333, 0.6667, 0.2246], ["Si", 0.3333, 0.1667, 0.2246], ["Si", 0.5, 0.5, 0.2246], ["Si", 0.6667, 0.8333, 0.2246], ["Si", 0.5, 1.0, 0.2246], ["Si", 0.6667, 0.3333, 0.2246], ["Si", 0.8333, 0.6667, 0.2246], ["Si", 0.8333, 0.1667, 0.2246], ["C", 0.1667, 0.6667, 0.2386], ["C", 0.3333, 0.0, 0.2386], ["C", 0.1667, 0.1667, 0.2386], ["C", 0.3333, 0.5, 0.2386], ["C", 0.5, 0.8333, 0.2386], ["C", 0.5, 0.3333, 0.2386], ["C", 0.6667, 0.6667, 0.2386], ["C", 0.8333, 0.0, 0.2386], ["C", 0.6667, 0.1667, 0.2386], ["C", 0.8333, 0.5, 0.2386], ["C", 0.0, 0.8333, 0.2386], ["C", 0.0, 0.3333, 0.2386], ["H", 0.1667, 0.6667, 0.2625], ["H", 0.3333, 0.0, 0.2625], ["H", 0.1667, 0.1667, 0.2625], ["H", 0.3333, 0.5, 0.2625], ["H", 0.5, 0.8333, 0.2625], ["H", 0.5, 0.3333, 0.2625], ["H", 0.6667, 0.6667, 0.2625], ["H", 0.8333, 0.0, 0.2625], ["H", 0.6667, 0.1667, 0.2625], ["H", 0.8333, 0.5, 0.2625], ["H", 0.0, 0.8333, 0.2625], ["H", 0.0, 0.3333, 0.2625], ["O", 0.3339, 0.6645, 0.6496], ["O", 0.6606, 0.5358, 0.9077], ["Al", 0.9063, 0.0244, 0.8424], ["Al", 0.0305, 0.0579, 0.7187], ["O", 0.3428, 0.4413, 0.8264], ["Al", 0.9784, 0.1259, 0.7819], ["O", 0.148, 0.3392, 0.9644], ["Dy", 0.2537, 0.9993, 0.6848], ["O", 0.0654, 0.3942, 0.6944], ["O", 0.5586, 0.8414, 0.74], ["O", 0.413, 0.8979, 0.8468], ["Dy", 0.5505, 0.6324, 0.738], ["O", 0.2138, 0.1936, 0.7097], ["O", 0.6664, 0.3363, 0.6437], ["O", 0.42, 0.1538, 0.7363], ["O", 0.9997, 0.4872, 0.9626], ["O", 0.1391, 0.3071, 0.6467], ["O", 0.3729, 0.6222, 0.7061], ["O", 0.4894, 0.0071, 0.9649], ["Al", 0.0676, 0.4706, 0.7852], ["O", 0.6954, 0.1444, 0.7457], ["O", 0.3519, 0.1725, 0.8524], ["O", 0.193, 0.9999, 0.9202], ["O", 0.1751, 0.8282, 0.6496], ["O", 0.0368, 0.5119, 0.8222], ["Al", 0.672, 0.19, 0.6599], ["O", 0.2377, 0.6261, 0.778], ["Al", 0.6385, 0.985, 0.7659], ["Al", 0.5561, 0.1288, 0.7223], ["Dy", 0.2194, 0.7494, 0.8203], ["O", 0.4642, 0.1679, 0.9153], ["O", 0.4423, 0.9633, 0.7037], ["O", 0.8298, 0.6841, 0.6479], ["Al", 0.9866, 0.2343, 0.6717], ["O", 0.9926, 0.8911, 0.7], ["O", 0.019, 0.296, 0.7693], ["O", 0.9758, 0.7324, 0.9124], ["Al", 0.0106, 0.8626, 0.7787], ["Dy", 0.8913, 0.3405, 0.7293], ["O", 0.6363, 0.8448, 0.9615], ["O", 0.9866, 0.4947, 0.645], ["Dy", 0.9075, 0.7431, 0.8688], ["Dy", 0.5483, 0.3416, 0.8789], ["O", 0.3676, 0.3826, 0.8987], ["Al", 0.3731, 0.2858, 0.7339], ["Al", 0.0377, 0.8582, 0.9427], ["O", 0.3319, 0.1591, 0.649], ["O", 0.5004, 0.4952, 0.6479], ["Al", 0.914, 0.1014, 0.8951], ["Dy", 0.8595, 0.3468, 0.8565], ["Al", 0.4592, 0.4582, 0.798], ["Dy", 0.5312, 0.1457, 0.8187], ["Dy", 0.3188, 0.4295, 0.6801], ["Dy", 0.557, 0.8628, 0.8759], ["Dy", 0.2161, 0.2737, 0.8539], ["Dy", 0.6846, 0.4967, 0.6792], ["Al", 0.8397, 0.8385, 0.6696], ["O", 0.9603, 0.9797, 0.8764], ["Dy", 0.526, 0.8233, 0.6839], ["O", 0.595, 0.6482, 0.7895], ["Al", 0.4744, 0.7952, 0.9405], ["O", 0.9158, 0.1074, 0.701], ["O", 0.721, 0.8791, 0.8399], ["O", 0.7842, 0.9795, 0.7841], ["O", 0.0496, 0.2396, 0.915], ["O", 0.1848, 0.8577, 0.9644], ["O", 0.8921, 0.8045, 0.8107], ["O", 0.3335, 0.6789, 0.9634], ["O", 0.8944, 0.5593, 0.7023], ["O", 0.939, 0.1907, 0.859], ["O", 0.3398, 0.1567, 0.967], ["Al", 0.506, 0.5378, 0.9212], ["O", 0.0196, 0.0008, 0.9618], ["O", 0.3883, 0.4084, 0.7614], ["O", 0.5324, 0.0182, 0.6476], ["O", 0.7573, 0.2825, 0.8115], ["O", 0.8313, 0.1845, 0.6474], ["O", 0.6808, 0.2548, 0.696], ["O", 0.0463, 0.1139, 0.8164], ["O", 0.6763, 0.3352, 0.9623], ["O", 0.7862, 0.5147, 0.852], ["O", 0.4861, 0.965, 0.7851], ["O", 0.4318, 0.9031, 0.9139], ["Dy", 0.8344, 0.524, 0.9344], ["O", 0.1709, 0.8583, 0.7835], ["Al", 0.9924, 0.3317, 0.9425], ["Dy", 0.6568, 0.1494, 0.9283], ["O", 0.9799, 0.992, 0.648], ["O", 0.6979, 0.7231, 0.6967], ["O", 0.0332, 0.0278, 0.7579], ["O", 0.4975, 0.6923, 0.9106], ["O", 0.6875, 0.8483, 0.6481], ["Dy", 0.1272, 0.6192, 0.679], ["Al", 0.9682, 0.7274, 0.7208], ["Al", 0.7305, 0.8095, 0.8046], ["O", 0.1202, 0.814, 0.8539], ["O", 0.4755, 0.4844, 0.9595], ["O", 0.4917, 0.4245, 0.7083], ["O", 0.8757, 0.7042, 0.9645], ["O", 0.627, 0.1942, 0.8656], ["O", 0.5576, 0.3676, 0.8039], ["Al", 0.3458, 0.0197, 0.9443], ["O", 0.8411, 0.1853, 0.9624], ["Dy", 0.7952, 0.4985, 0.8009], ["O", 0.9355, 0.49, 0.7642], ["Dy", 0.3067, 0.9781, 0.8799], ["Dy", 0.3181, 0.8169, 0.7509], ["Dy", 0.2344, 0.2281, 0.9353], ["O", 0.8875, 0.7268, 0.7543], ["O", 0.1557, 0.7833, 0.7155], ["O", 0.7325, 0.0205, 0.9026], ["O", 0.87, 0.3511, 0.912]]}, "structure_after_r2scan": {"lattice_angstrom": [[9.228, 5.328, 0.0], [-9.228, 5.328, 0.0], [0.0, 0.0, 44.848]], "sites_fractional": [["Si", 0.9966, 0.4983, 0.6097], ["Si", 0.1681, 0.83, 0.6131], ["Si", 0.9982, 0.0012, 0.6122], ["Si", 0.1621, 0.327, 0.6096], ["Si", 0.3316, 0.6636, 0.6126], ["Si", 0.3322, 0.1635, 0.6133], ["Si", 0.4999, 0.4984, 0.6118], ["Si", 0.6696, 0.8346, 0.6115], ["Si", 0.5014, 0.9995, 0.6111], ["Si", 0.6656, 0.3356, 0.608], ["Si", 0.8341, 0.67, 0.611], ["Si", 0.8347, 0.1677, 0.6088], ["C", 0.1671, 0.6654, 0.5974], ["C", 0.3337, 0.9982, 0.5983], ["C", 0.1664, 0.1629, 0.5973], ["C", 0.3316, 0.4974, 0.5982], ["C", 0.5, 0.8314, 0.5985], ["C", 0.4965, 0.3313, 0.5971], ["C", 0.6658, 0.6667, 0.5973], ["C", 0.8334, 0.0005, 0.5967], ["C", 0.6672, 0.167, 0.5963], ["C", 0.8321, 0.503, 0.5962], ["C", 0.0025, 0.8354, 0.5985], ["C", 0.9993, 0.3325, 0.5959], ["Si", 0.1672, 0.6669, 0.5553], ["Si", 0.3331, 0.9995, 0.5556], ["Si", 0.1667, 0.1652, 0.5552], ["Si", 0.333, 0.4996, 0.5554], ["Si", 0.4996, 0.8326, 0.5555], ["Si", 0.4985, 0.3327, 0.555], ["Si", 0.6663, 0.6664, 0.5552], ["Si", 0.8335, 0.9999, 0.5547], ["Si", 0.6666, 0.1664, 0.5543], ["Si", 0.8331, 0.5013, 0.5545], ["Si", 0.0009, 0.834, 0.5556], ["Si", 1.0, 0.3331, 0.5543], ["C", 0.1667, 0.5, 0.541], ["C", 0.3333, 0.8333, 0.541], ["C", 0.1667, 1.0, 0.541], ["C", 0.3333, 0.3333, 0.541], ["C", 0.5, 0.6667, 0.541], ["C", 0.5, 0.1667, 0.541], ["C", 0.6667, 0.5, 0.541], ["C", 0.8333, 0.8333, 0.541], ["C", 0.6667, 1.0, 0.541], ["C", 0.8333, 0.3333, 0.541], ["C", 0.0, 0.6667, 0.541], ["C", 0.0, 0.1667, 0.541], ["Si", 0.1667, 0.5, 0.4988], ["Si", 0.3333, 0.8333, 0.4988], ["Si", 0.1667, 1.0, 0.4988], ["Si", 0.3333, 0.3333, 0.4988], ["Si", 0.5, 0.6667, 0.4988], ["Si", 0.5, 0.1667, 0.4988], ["Si", 0.6667, 0.5, 0.4988], ["Si", 0.8333, 0.8333, 0.4988], ["Si", 0.6667, 1.0, 0.4988], ["Si", 0.8333, 0.3333, 0.4988], ["Si", 0.0, 0.6667, 0.4988], ["Si", 0.0, 0.1667, 0.4988], ["C", 0.1667, 0.6667, 0.4847], ["C", 0.3333, 0.0, 0.4847], ["C", 0.1667, 0.1667, 0.4847], ["C", 0.3333, 0.5, 0.4847], ["C", 0.5, 0.8333, 0.4847], ["C", 0.5, 0.3333, 0.4847], ["C", 0.6667, 0.6667, 0.4847], ["C", 0.8333, 0.0, 0.4847], ["C", 0.6667, 0.1667, 0.4847], ["C", 0.8333, 0.5, 0.4847], ["C", 0.0, 0.8333, 0.4847], ["C", 0.0, 0.3333, 0.4847], ["Si", 0.1667, 0.6667, 0.4426], ["Si", 0.3333, 0.0, 0.4426], ["Si", 0.1667, 0.1667, 0.4426], ["Si", 0.3333, 0.5, 0.4426], ["Si", 0.5, 0.8333, 0.4426], ["Si", 0.5, 0.3333, 0.4426], ["Si", 0.6667, 0.6667, 0.4426], ["Si", 0.8333, 0.0, 0.4426], ["Si", 0.6667, 0.1667, 0.4426], ["Si", 0.8333, 0.5, 0.4426], ["Si", 0.0, 0.8333, 0.4426], ["Si", 0.0, 0.3333, 0.4426], ["C", 1.0, 0.5, 0.4287], ["C", 0.1667, 0.8333, 0.4287], ["C", 0.0, 0.0, 0.4287], ["C", 0.1667, 0.3333, 0.4287], ["C", 0.3333, 0.6667, 0.4287], ["C", 0.3333, 0.1667, 0.4287], ["C", 0.5, 0.5, 0.4287], ["C", 0.6667, 0.8333, 0.4287], ["C", 0.5, 1.0, 0.4287], ["C", 0.6667, 0.3333, 0.4287], ["C", 0.8333, 0.6667, 0.4287], ["C", 0.8333, 0.1667, 0.4287], ["Si", 1.0, 0.5, 0.3865], ["Si", 0.1667, 0.8333, 0.3865], ["Si", 0.0, 0.0, 0.3865], ["Si", 0.1667, 0.3333, 0.3865], ["Si", 0.3333, 0.6667, 0.3865], ["Si", 0.3333, 0.1667, 0.3865], ["Si", 0.5, 0.5, 0.3865], ["Si", 0.6667, 0.8333, 0.3865], ["Si", 0.5, 1.0, 0.3865], ["Si", 0.6667, 0.3333, 0.3865], ["Si", 0.8333, 0.6667, 0.3865], ["Si", 0.8333, 0.1667, 0.3865], ["C", 0.1667, 0.6667, 0.3724], ["C", 0.3333, 0.0, 0.3724], ["C", 0.1667, 0.1667, 0.3724], ["C", 0.3333, 0.5, 0.3724], ["C", 0.5, 0.8333, 0.3724], ["C", 0.5, 0.3333, 0.3724], ["C", 0.6667, 0.6667, 0.3724], ["C", 0.8333, 0.0, 0.3724], ["C", 0.6667, 0.1667, 0.3724], ["C", 0.8333, 0.5, 0.3724], ["C", 0.0, 0.8333, 0.3724], ["C", 0.0, 0.3333, 0.3724], ["H", 0.1667, 0.6667, 0.3486], ["H", 0.3333, 0.0, 0.3486], ["H", 0.1667, 0.1667, 0.3486], ["H", 0.3333, 0.5, 0.3486], ["H", 0.5, 0.8333, 0.3486], ["H", 0.5, 0.3333, 0.3486], ["H", 0.6667, 0.6667, 0.3486], ["H", 0.8333, 0.0, 0.3486], ["H", 0.6667, 0.1667, 0.3486], ["H", 0.8333, 0.5, 0.3486], ["H", 0.0, 0.8333, 0.3486], ["H", 0.0, 0.3333, 0.3486], ["Si", 0.0002, 0.4977, 0.9996], ["Si", 0.17, 0.8352, 0.0018], ["Si", 0.0022, 0.9994, 0.9987], ["Si", 0.1635, 0.3355, 0.001], ["Si", 0.3321, 0.6672, 0.9994], ["Si", 0.3355, 0.1668, 0.0034], ["Si", 0.4956, 0.4962, 0.9968], ["Si", 0.6606, 0.8344, 0.9975], ["Si", 0.4988, 0.0006, 0.0018], ["Si", 0.6668, 0.3319, 0.9988], ["Si", 0.8396, 0.673, 0.0002], ["Si", 0.833, 0.1666, 0.9998], ["C", 0.1653, 0.6654, 0.0136], ["C", 0.334, 0.9999, 0.0162], ["C", 0.1661, 0.1681, 0.0138], ["C", 0.3335, 0.5004, 0.0132], ["C", 0.4981, 0.8334, 0.0144], ["C", 0.5024, 0.3361, 0.0137], ["C", 0.6652, 0.6667, 0.0109], ["C", 0.8329, 0.9984, 0.012], ["C", 0.6673, 0.1666, 0.014], ["C", 0.8338, 0.5012, 0.013], ["C", 0.0034, 0.8368, 0.0149], ["C", 0.9976, 0.3325, 0.0148], ["Si", 0.1662, 0.666, 0.056], ["Si", 0.3334, 0.9995, 0.0572], ["Si", 0.1658, 0.1666, 0.0561], ["Si", 0.3339, 0.5002, 0.0556], ["Si", 0.4997, 0.8332, 0.056], ["Si", 0.5012, 0.3349, 0.0559], ["Si", 0.6657, 0.6663, 0.0548], ["Si", 0.833, 0.9992, 0.0552], ["Si", 0.667, 0.1668, 0.056], ["Si", 0.8333, 0.5, 0.0556], ["Si", 0.0006, 0.8342, 0.0564], ["Si", 0.9993, 0.3332, 0.0564], ["C", 0.1667, 0.5, 0.0701], ["C", 0.3333, 0.8333, 0.0701], ["C", 0.1667, 1.0, 0.0701], ["C", 0.3333, 0.3333, 0.0701], ["C", 0.5, 0.6667, 0.0701], ["C", 0.5, 0.1667, 0.0701], ["C", 0.6667, 0.5, 0.0701], ["C", 0.8333, 0.8333, 0.0701], ["C", 0.6667, 1.0, 0.0701], ["C", 0.8333, 0.3333, 0.0701], ["C", 0.0, 0.6667, 0.0701], ["C", 0.0, 0.1667, 0.0701], ["Si", 0.1667, 0.5, 0.1123], ["Si", 0.3333, 0.8333, 0.1123], ["Si", 0.1667, 1.0, 0.1123], ["Si", 0.3333, 0.3333, 0.1123], ["Si", 0.5, 0.6667, 0.1123], ["Si", 0.5, 0.1667, 0.1123], ["Si", 0.6667, 0.5, 0.1123], ["Si", 0.8333, 0.8333, 0.1123], ["Si", 0.6667, 1.0, 0.1123], ["Si", 0.8333, 0.3333, 0.1123], ["Si", 0.0, 0.6667, 0.1123], ["Si", 0.0, 0.1667, 0.1123], ["C", 0.1667, 0.6667, 0.1263], ["C", 0.3333, 0.0, 0.1263], ["C", 0.1667, 0.1667, 0.1263], ["C", 0.3333, 0.5, 0.1263], ["C", 0.5, 0.8333, 0.1263], ["C", 0.5, 0.3333, 0.1263], ["C", 0.6667, 0.6667, 0.1263], ["C", 0.8333, 0.0, 0.1263], ["C", 0.6667, 0.1667, 0.1263], ["C", 0.8333, 0.5, 0.1263], ["C", 0.0, 0.8333, 0.1263], ["C", 0.0, 0.3333, 0.1263], ["Si", 0.1667, 0.6667, 0.1684], ["Si", 0.3333, 0.0, 0.1684], ["Si", 0.1667, 0.1667, 0.1684], ["Si", 0.3333, 0.5, 0.1684], ["Si", 0.5, 0.8333, 0.1684], ["Si", 0.5, 0.3333, 0.1684], ["Si", 0.6667, 0.6667, 0.1684], ["Si", 0.8333, 0.0, 0.1684], ["Si", 0.6667, 0.1667, 0.1684], ["Si", 0.8333, 0.5, 0.1684], ["Si", 0.0, 0.8333, 0.1684], ["Si", 0.0, 0.3333, 0.1684], ["C", 1.0, 0.5, 0.1823], ["C", 0.1667, 0.8333, 0.1823], ["C", 0.0, 0.0, 0.1823], ["C", 0.1667, 0.3333, 0.1823], ["C", 0.3333, 0.6667, 0.1823], ["C", 0.3333, 0.1667, 0.1823], ["C", 0.5, 0.5, 0.1823], ["C", 0.6667, 0.8333, 0.1823], ["C", 0.5, 1.0, 0.1823], ["C", 0.6667, 0.3333, 0.1823], ["C", 0.8333, 0.6667, 0.1823], ["C", 0.8333, 0.1667, 0.1823], ["Si", 1.0, 0.5, 0.2246], ["Si", 0.1667, 0.8333, 0.2246], ["Si", 0.0, 0.0, 0.2246], ["Si", 0.1667, 0.3333, 0.2246], ["Si", 0.3333, 0.6667, 0.2246], ["Si", 0.3333, 0.1667, 0.2246], ["Si", 0.5, 0.5, 0.2246], ["Si", 0.6667, 0.8333, 0.2246], ["Si", 0.5, 1.0, 0.2246], ["Si", 0.6667, 0.3333, 0.2246], ["Si", 0.8333, 0.6667, 0.2246], ["Si", 0.8333, 0.1667, 0.2246], ["C", 0.1667, 0.6667, 0.2386], ["C", 0.3333, 0.0, 0.2386], ["C", 0.1667, 0.1667, 0.2386], ["C", 0.3333, 0.5, 0.2386], ["C", 0.5, 0.8333, 0.2386], ["C", 0.5, 0.3333, 0.2386], ["C", 0.6667, 0.6667, 0.2386], ["C", 0.8333, 0.0, 0.2386], ["C", 0.6667, 0.1667, 0.2386], ["C", 0.8333, 0.5, 0.2386], ["C", 0.0, 0.8333, 0.2386], ["C", 0.0, 0.3333, 0.2386], ["H", 0.1667, 0.6667, 0.2625], ["H", 0.3333, 0.0, 0.2625], ["H", 0.1667, 0.1667, 0.2625], ["H", 0.3333, 0.5, 0.2625], ["H", 0.5, 0.8333, 0.2625], ["H", 0.5, 0.3333, 0.2625], ["H", 0.6667, 0.6667, 0.2625], ["H", 0.8333, 0.0, 0.2625], ["H", 0.6667, 0.1667, 0.2625], ["H", 0.8333, 0.5, 0.2625], ["H", 0.0, 0.8333, 0.2625], ["H", 0.0, 0.3333, 0.2625], ["O", 0.3324, 0.6595, 0.6498], ["O", 0.6566, 0.512, 0.9074], ["Al", 0.9086, 0.0027, 0.8426], ["Al", 0.034, 0.0386, 0.719], ["O", 0.3514, 0.4142, 0.8276], ["Al", 0.9801, 0.0986, 0.782], ["O", 0.1445, 0.3314, 0.9644], ["Dy", 0.2676, 0.9859, 0.6848], ["O", 0.0622, 0.3669, 0.6934], ["O", 0.5508, 0.8107, 0.7416], ["O", 0.4176, 0.8783, 0.8476], ["Dy", 0.5487, 0.6071, 0.7384], ["O", 0.2168, 0.1747, 0.7099], ["O", 0.6661, 0.3289, 0.6448], ["O", 0.4194, 0.1266, 0.7339], ["O", 0.998, 0.4794, 0.9628], ["O", 0.1409, 0.3023, 0.646], ["O", 0.37, 0.5917, 0.7063], ["O", 0.4871, 0.0053, 0.965], ["Al", 0.066, 0.4436, 0.7847], ["O", 0.6934, 0.1141, 0.7465], ["O", 0.3523, 0.143, 0.8533], ["O", 0.1932, 0.9914, 0.9205], ["O", 0.1753, 0.8218, 0.6498], ["O", 0.0351, 0.488, 0.8216], ["Al", 0.6751, 0.1823, 0.6599], ["O", 0.2356, 0.5985, 0.7773], ["Al", 0.6361, 0.9556, 0.7669], ["Al", 0.5598, 0.102, 0.7221], ["Dy", 0.2255, 0.7264, 0.8201], ["O", 0.4643, 0.1486, 0.9155], ["O", 0.4461, 0.9362, 0.704], ["O", 0.8313, 0.6835, 0.6479], ["Al", 0.9856, 0.2009, 0.6701], ["O", 0.9953, 0.8767, 0.6988], ["O", 0.0195, 0.2677, 0.7692], ["O", 0.9762, 0.7229, 0.9125], ["Al", 0.014, 0.8365, 0.7783], ["Dy", 0.8934, 0.3047, 0.729], ["O", 0.6353, 0.8392, 0.9616], ["O", 0.9822, 0.4886, 0.645], ["Dy", 0.9131, 0.7225, 0.8679], ["Dy", 0.5483, 0.3185, 0.8787], ["O", 0.3641, 0.3588, 0.8989], ["Al", 0.3784, 0.2632, 0.7334], ["Al", 0.0363, 0.8485, 0.9429], ["O", 0.327, 0.1559, 0.6498], ["O", 0.5013, 0.4926, 0.6483], ["Al", 0.916, 0.0807, 0.8951], ["Dy", 0.8621, 0.3255, 0.8578], ["Al", 0.4648, 0.4305, 0.7985], ["Dy", 0.5312, 0.1165, 0.8204], ["Dy", 0.3168, 0.3992, 0.6801], ["Dy", 0.5621, 0.8405, 0.876], ["Dy", 0.2185, 0.2442, 0.8541], ["Dy", 0.6905, 0.4937, 0.6787], ["Al", 0.8393, 0.8337, 0.6697], ["O", 0.9663, 0.9611, 0.8765], ["Dy", 0.521, 0.793, 0.6839], ["O", 0.5996, 0.6198, 0.7897], ["Al", 0.4747, 0.7739, 0.9399], ["O", 0.9161, 0.0883, 0.7025], ["O", 0.7272, 0.8519, 0.8401], ["O", 0.7857, 0.9513, 0.7842], ["O", 0.0415, 0.224, 0.9154], ["O", 0.185, 0.8548, 0.9649], ["O", 0.8976, 0.7774, 0.8105], ["O", 0.3324, 0.6715, 0.9634], ["O", 0.8967, 0.5476, 0.7008], ["O", 0.9416, 0.1685, 0.859], ["O", 0.3394, 0.1569, 0.9673], ["Al", 0.5034, 0.5144, 0.9211], ["O", 0.019, 0.9937, 0.9618], ["O", 0.3946, 0.3812, 0.7618], ["O", 0.527, 0.0163, 0.6479], ["O", 0.7578, 0.2526, 0.8133], ["O", 0.8318, 0.1749, 0.6472], ["O", 0.686, 0.2313, 0.697], ["O", 0.0487, 0.0888, 0.8166], ["O", 0.674, 0.3283, 0.9625], ["O", 0.789, 0.4915, 0.8525], ["O", 0.4843, 0.9356, 0.7866], ["O", 0.4429, 0.8846, 0.913], ["Dy", 0.8326, 0.5115, 0.9347], ["O", 0.1743, 0.8333, 0.7838], ["Al", 0.988, 0.3214, 0.9428], ["Dy", 0.656, 0.1285, 0.9281], ["O", 0.9755, 0.0039, 0.6491], ["O", 0.697, 0.7132, 0.6968], ["O", 0.038, 0.004, 0.758], ["O", 0.4977, 0.6698, 0.9106], ["O", 0.6875, 0.8426, 0.6482], ["Dy", 0.1257, 0.5961, 0.6792], ["Al", 0.9732, 0.7139, 0.7193], ["Al", 0.7358, 0.7816, 0.8046], ["O", 0.1252, 0.784, 0.855], ["O", 0.4751, 0.4773, 0.9599], ["O", 0.4971, 0.4044, 0.7083], ["O", 0.8759, 0.6959, 0.9643], ["O", 0.6307, 0.1723, 0.8674], ["O", 0.5593, 0.3372, 0.8054], ["Al", 0.3454, 0.0209, 0.9457], ["O", 0.838, 0.1773, 0.9629], ["Dy", 0.7978, 0.4672, 0.8017], ["O", 0.9302, 0.4553, 0.7638], ["Dy", 0.3084, 0.9513, 0.8816], ["Dy", 0.3186, 0.7917, 0.7509], ["Dy", 0.2239, 0.2149, 0.9358], ["O", 0.893, 0.7077, 0.753], ["O", 0.1601, 0.7676, 0.715], ["O", 0.7355, 0.0007, 0.9025], ["O", 0.8688, 0.3387, 0.9124]]}, "definitions": "The barrier for holes is the channel's valence edge less the insulator's, and that for electrons is the insulator's conduction edge less the channel's. By our own rule, the glass's valence edge passes over one filled level for every 20 anions, which in oxides usually puts it 0.2 to 0.7 eV under the highest, and with nitrogen can put it further. Its conduction edge passes over up to as many empty levels that are spread over fewer than ten atoms.", "run_times": ["r²SCAN and HSE06 on the channel's crystal in our DFT code (8 atoms): 8 s on 16 vCPUs (Intel Xeon).", "melt, quench and vibrations of the glass with PET-MAD, 6 runs (110 atoms): 908 to 1,233 s each on 4 vCPUs (Intel Xeon).", "r²SCAN relaxation of the glass in our DFT code, 6 runs (110 atoms): 151 to 735 s each on 16 vCPUs (AMD EPYC, Intel Xeon).", "levels of the glass in our DFT code, once with HSE06 and twice with dielectric-dependent PBE0, 6 runs (110 atoms): 207 to 403 s each on 16 vCPUs (AMD EPYC, Intel Xeon).", "melt and quench of the insulator on the channel with PET-MAD, 10 runs (280 atoms): 691 to 2,024 s each on 16 vCPUs (AMD EPYC, Intel Xeon).", "r²SCAN relaxation of the stack in our DFT code, 10 runs (376 atoms): 154 to 596 s each on 16 vCPUs (AMD EPYC, Intel Xeon)."]}